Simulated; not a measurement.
{"formula": "C16H20O", "space_group": "P-1", "property": "refractive index and optical absorption", "method": {"name": "r²SCAN+rVV10 by independent particles, moved to HSE06's gap, without excitons, local fields, phonons or spin–orbit coupling", "program": "dft", "known_error": "In our tests on three crystals of molecules or rare-gas atoms the refractive index was 6 to 9% too high, partly because their relaxed cells are denser than the measured ones."}, "notes": ["Local fields, which are strong in a molecule or a molecular ion, would lower the index most along its bonds, and can halve the birefringence, though they hardly changed a carbonate's.", "The onsets rest on HSE06's gap, which is too narrow in such crystals, and leave out excitons, which lower a real edge and so take back much of that error, or reverse it. In our two tests, that gap lay 0.3 and 0.4 eV above the measured edge of absorption.", "Coordinates of k are in the reciprocal axes of the conventional cell.", "The remaining notes are on the crystal's structure and ground state.", "In a crystal of molecules, the gap in r²SCAN+rVV10 was typically 35 to 45% narrower than by G₀W₀ in our tests."], "values": {"refractive_index_at_long_wavelengths": 1.72, "electronic_permittivity": 2.95, "refractive_index_at_589_nm": 1.75, "refractive_index_at_589_nm_by_polarisation": {"at 13° from b": 1.61, "at 38° from a": 1.77, "at 21° from c": 1.85}, "birefringence_at_long_wavelengths": 0.212, "birefringence_at_589_nm": 0.239, "abbe_number": 34, "onset_of_direct_absorption_at_1_per_μm_eV": 5.28, "onset_above_band_gap_eV": 0.02, "onset_of_direct_absorption_at_10_per_μm_eV": 5.48, "direct_absorption_at_589_nm_per_μm": 0, "efficiency_of_an_ideal_solar_cell_0.5_μm_thick_by_direct_absorption_percent": 0.0}, "structure": {"cell": {"a": 6.071, "b": 10.369, "c": 10.941, "alpha": 115.42, "beta": 102.49, "gamma": 97}, "sites": [["C", "2i", 0.0159, 0.1846, 0.1524], ["C", "2i", 0.0512, 0.0858, 0.2222], ["C", "2i", 0.0754, 0.1666, 0.3802], ["C", "2i", 0.0657, 0.6929, 0.0984], ["C", "2i", 0.1106, 0.757, 0.2446], ["C", "2i", 0.1295, 0.7649, 0.5956], ["C", "2i", 0.1634, 0.665, 0.664], ["C", "2i", 0.1876, 0.7443, 0.8226], ["C", "2i", 0.1941, 0.6298, 0.8792], ["C", "2i", 0.2446, 0.7003, 0.0382], ["C", "2i", 0.336, 0.8314, 0.3337], ["C", "2i", 0.3582, 0.5352, 0.8293], ["C", "2i", 0.3699, 0.5993, 0.6369], ["C", "2i", 0.4368, 0.521, 0.7207], ["C", "2i", 0.4705, 0.7744, 0.1287], ["C", "2i", 0.4845, 0.1596, 0.7248], ["H", "2i", 0.0305, 0.2528, 0.7112], ["H", "2i", 0.0127, 0.8782, 0.9618], ["H", "2i", 0.0067, 0.5745, 0.6163], ["H", "2i", 0.0173, 0.5582, 0.8336], ["H", "2i", 0.1099, 0.3659, 0.9713], ["H", "2i", 0.0883, 0.0905, 0.4251], ["H", "2i", 0.0982, 1.0096, 0.8298], ["H", "2i", 0.1071, 0.7011, 0.4819], ["H", "2i", 0.1738, 0.272, 0.1926], ["H", "2i", 0.2044, 0.0431, 0.2055], ["H", "2i", 0.2377, 0.2533, 0.437], ["H", "2i", 0.2899, 0.8522, 0.6409], ["H", "2i", 0.3079, 0.1029, 0.6562], ["H", "2i", 0.3303, 0.5243, 0.5234], ["H", "2i", 0.3721, 0.8799, 0.4477], ["H", "2i", 0.3878, 0.2218, 0.9165], ["H", "2i", 0.4239, 0.9039, 0.9901], ["H", "2i", 0.4105, 0.4738, 0.8853], ["H", "2i", 0.4464, 0.551, 0.3091], ["H", "2i", 0.5178, 0.6878, 0.6614], ["O", "2i", 0.4026, 0.8547, 0.889]], "relaxed_in": "r²SCAN+rVV10", "starting_structure": "a measured one from the Crystallography Open Database"}, "ground_state": {"method": "r²SCAN+rVV10", "program": "dft", "energy_above_hull_meV_per_atom": 120, "magnetic_order": "none"}, "notes_on_the_results": {"notes": ["Every transition is moved up by 0.87 eV, which makes the least direct gap 5.28 eV, as in HSE06. That is also its band gap, to within 0.02 eV.", "The transition across r²SCAN+rVV10's least direct gap, at a point near k = (−0.47, 0.28, 0.31), is weak: its Kane energy 2|p|²/m is 0.28 eV, as a mean over polarisations. The first transition at that point whose mean Kane energy is 1 eV or more lies 0.29 eV higher.", "Some polarisation reaches 1 per μm at 5.28 eV, and at 5.55 eV all of them do, a spread of 0.27 eV. The first polarisation lies at 19° from a and the last at 9° from b, 80° apart.", "Up to 12 eV, the mean ε₂, smoothed by 0.1 eV, has peaks of 2.6 at 5.6 eV and 5.2 at 6.2 eV.", "The remaining notes are on the crystal's structure and ground state.", "Its volume ends 6% smaller than in the measured structure from which it began. The calculation leaves out thermal and zero-point expansion."]}, "run_times": {"this_property": ["HSE06 single point with band energies (74 atoms, 12 k-points, bands at 7 k-points): 42 s on 16 vCPUs (Intel Xeon).", "r²SCAN+rVV10 single point with independent-particle optics (74 atoms, 45 k-points, 248 bands, k·p interpolation between the k-points): 72 s on 16 vCPUs (Intel Xeon).", "r²SCAN+rVV10 single point with independent-particle optics (74 atoms, 45 k-points, 1 k-point for the optics, 104 empty bands): 42 s on 16 vCPUs (Intel Xeon).", "Together these used 42 vCPU-minutes."]}}